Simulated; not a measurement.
{"material": "AlN with In on 8.33% of the cation sites, as a (0001) film at +2% biaxial strain", "wanted": "its permittivity, stiffness and piezoelectric constants", "series": ["AlN with 4 X on cation sites, in a cell of 48 formula units, as a film at +2% strain: the element X changes", "AlN with 4 In on cation sites, in a cell of 48 formula units, as a film: the strain changes", "AlN with n In on cation sites, in a cell of 48 formula units, as a film at +2% strain: the number n changes"], "method": "Plane-wave PAW DFT in our DFT code, at 0 K, in a neutral periodic cell of 48 formula units, Al44In4N48, with a smooth cutoff centred at 570 eV (510 in HSE06). Structures were searched with the learned potential PET-MAD, and relaxed on the forces of r²SCAN+rVV10. The cations are in one fixed quasi-random arrangement. The film is a bulk cell with no surfaces, whose plane is held at this strain from the same composition's stress-free wurtzite phase (positive is tensile). Its height is free. Values in r²SCAN, PBEsol and LDA are each relaxed again in that functional, on its own lattice. Gaps are between the last filled and the first empty level on four k-points that include Γ, after a search for lower electronic states, and HSE06's are on the r²SCAN+rVV10 structures. Optical permittivities and Born charges are by perturbation theory, on k-points that our DFT code refines. The ions' harmonic response, the stiffness and the Berry phases are by finite differences on the k-point (¼, ¼, ¼).", "definitions": "Permittivities are relative and at fixed strain, stiffnesses are at fixed field, and piezoelectric constants are the proper ones. All are those of one domain, with no part from moving walls, hopping defects or a change of phase. Axis 3 is c, from a cation to the anion that it bonds along c, and the tensors are averaged about it. d33f = e33/C33 and e31f = e31 − e33·C13/C33 are a clamped film's, kt² = e33²/(e33² + ε₀·ε33·C33), and the sound speed is the longitudinal one at open circuit. Stiffnesses are the slopes of the stress in the strained state, and C13 is that of σ3. The effective polar frequency is that at which one vibration with all the Born charges' strength would give the ions' part of the permittivity. The shifts are means along axis 3, for a field or a strain along it, and linearity is tested only there. Coordinations are Hoppe's effective ones.", "known_errors": ["Mean errors of r²SCAN+rVV10 against measurements at room temperature, with marks that were set beforehand: undoped wurtzites' stiffness, 5% on 15 values (mark 10%); undoped wurtzites' piezoelectric constants, 17% on 6 values (mark 20%); undoped wurtzites' static permittivity, 8% on 5 values (mark 15%); AlScN's stiffness, 5% on 14 values (mark 10%) and 8% on 6 changes with doping (mark 50%); AlScN's piezoelectric constants e, 10% on 11 values (mark 20%) and 22% on 2 changes with doping (mark 50%); AlScN's piezoelectric constants d, 13% on 7 values (mark 30%); d33 in wurtzite alloys other than AlScN, 57% on 4 values (mark 30%), which misses; their gain in d33, 37% on 6 changes with doping (mark 50%); AlN alloys' coupling, 36% on 7 values (mark 30%) and 65% on 2 changes with doping (mark 50%), which misses; AlN alloys' sound speed, 6% on 5 values (mark 7%) and 20% on 3 changes with doping (mark 50%); AlN alloys' static permittivity, 19% on 8 values (mark 20%); wurtzites' optical permittivity, 12% on 11 values (mark 10%) and 37% on 5 changes with doping (mark 50%), which misses.", "For AlN and its alloys alone, the sizes were off by these amounts: static permittivity −35 to +15% (9 values); constants e −13 to +24% (14 values); constants d −22 to +28% (9 values); coupling −4 to +94% (7 values); stiffness −16 to +14% (19 values); optical permittivity −6 to −3% (3 values).", "Most alloys' measured values are films' or resonators', and laboratories differ by up to about half, so that error may not all be the method's. Strained films, GaN's piezoelectric constants and hosts other than AlN, GaN and ZnO weren't checked against measurements.", "Against denser k-meshes, in three alloys, the semilocal permittivities, stiffnesses and e33 moved by 0.2% at most, and the shears' e by under 2%.", "In 8 polar cells VASP, along our DFT code's patterns of shifts, differed on average by 12.6% in the ions' part of ε33, 1.2% in e33 and 0.3% in C33.", "In 12 nitride alloys, the standard deviation between two or three quasi-random arrangements was 0 to 8% in e33, 1 to 12% in d33f and 0 to 5% in ε33."], "phases": {"wurtzite": {"static_permittivity_33": {"r²SCAN+rVV10": 9.88, "r²SCAN": 9.89, "PBEsol": 10.61, "LDA": 10.3}, "static_permittivity_11": {"r²SCAN+rVV10": 8.46, "r²SCAN": 8.5, "PBEsol": 9.0, "LDA": 8.76}, "optical_permittivity_33": {"r²SCAN+rVV10": 4.6, "r²SCAN": 4.58, "PBEsol": 5.03, "LDA": 4.9}, "optical_permittivity_11": {"r²SCAN+rVV10": 4.45, "r²SCAN": 4.44, "PBEsol": 4.84, "LDA": 4.73}, "e33_C_per_m2": {"r²SCAN+rVV10": 1.82, "r²SCAN": 1.77, "PBEsol": 1.89, "LDA": 1.95}, "e31_C_per_m2": {"r²SCAN+rVV10": -0.48, "r²SCAN": -0.46, "PBEsol": -0.52, "LDA": -0.55}, "e15_C_per_m2": {"r²SCAN+rVV10": -0.21, "r²SCAN": -0.19, "PBEsol": -0.23, "LDA": -0.25}, "d33f_pm_per_V": {"r²SCAN+rVV10": 5.76, "r²SCAN": 5.58, "PBEsol": 6.5, "LDA": 6.39}, "e31f_C_per_m2": {"r²SCAN+rVV10": -1.08, "r²SCAN": -1.02, "PBEsol": -1.19, "LDA": -1.24}, "thickness_coupling_kt2_percent": {"r²SCAN+rVV10": 10.7, "r²SCAN": 10.1, "PBEsol": 11.6, "LDA": 12.0}, "C33_GPa": {"r²SCAN+rVV10": 317, "r²SCAN": 317, "PBEsol": 291, "LDA": 305}, "C11_GPa": {"r²SCAN+rVV10": 351, "r²SCAN": 349, "PBEsol": 326, "LDA": 343}, "C12_GPa": {"r²SCAN+rVV10": 110, "r²SCAN": 107, "PBEsol": 107, "LDA": 113}, "C13_GPa": {"r²SCAN+rVV10": 104, "r²SCAN": 102, "PBEsol": 103, "LDA": 108}, "C44_GPa": {"r²SCAN+rVV10": 119, "r²SCAN": 119, "PBEsol": 109, "LDA": 113}, "sound_speed_along_c_km_per_s": {"r²SCAN+rVV10": 9.88, "r²SCAN": 9.88, "PBEsol": 9.56, "LDA": 9.69}, "gap_eV": {"r²SCAN+rVV10": 3.68, "r²SCAN": 3.69, "PBEsol": 3.04, "LDA": 3.28, "HSE06": 4.45}, "lattice_constants_A": {"r²SCAN+rVV10": [3.201, 4.975], "r²SCAN": [3.205, 4.984], "PBEsol": [3.209, 4.983], "LDA": [3.184, 4.944]}, "what_explains_them_in_r²SCAN+rVV10": {"c_over_a": 1.554, "mean_u": 0.3869, "least_and_most_buckling_of_a_column_A": [0.45, 0.61], "volume_per_cation_site_A3": 22.08, "density_g_per_cm3": 3.634, "by_element": {"Al": {"coordination": 4.0, "bond_A": 1.914, "bader_charge_e": 2.5, "born_charge_11_33_e": [2.55, 2.72], "shift_against_N_pm_per_MV_per_cm": 0.23, "shift_against_N_pm_per_percent_of_strain": 1.03}, "In": {"coordination": 4.0, "bond_A": 2.127, "bader_charge_e": 1.56, "born_charge_11_33_e": [2.63, 2.89], "shift_against_N_pm_per_MV_per_cm": 0.31, "shift_against_N_pm_per_percent_of_strain": 1.85}, "N": {"coordination": 3.9, "bond_A": 1.922, "bader_charge_e": -2.42, "born_charge_11_33_e": [-2.56, -2.73]}}, "mean_stress_in_the_plane_GPa": 8.5, "effective_polar_frequency_11_33_per_cm": [622, 578], "ions'_part_of_the_permittivity_33": {"linear": 5.28, "between fields of ±1 MV/cm": 5.27}, "with_the_ions_clamped": {"e33_C_per_m2": -0.37, "C33_GPa": 424}, "ions'_part_of_e33_C_per_m2": {"linear": 2.2, "between strains of ±0.5%": 2.2}}}}, "changes": {"from": "AlN with In on 8.33% of the cation sites, as a (0001) film at 0% biaxial strain", "the wurtzite phase's static permittivity along c": {"r²SCAN+rVV10": 0.42, "r²SCAN": 0.4, "PBEsol": 0.49, "LDA": 0.47, "methods_agree_on_the_sign": "yes"}, "the wurtzite phase's e33, in C/m²": {"r²SCAN+rVV10": 0.38, "r²SCAN": 0.37, "PBEsol": 0.4, "LDA": 0.4, "methods_agree_on_the_sign": "yes"}, "the wurtzite phase's d33 with its plane clamped, in pm/V": {"r²SCAN+rVV10": 1.88, "r²SCAN": 1.82, "PBEsol": 2.18, "LDA": 2.12, "methods_agree_on_the_sign": "yes"}, "the wurtzite phase's thickness coupling kt², in %": {"r²SCAN+rVV10": 4.4, "r²SCAN": 4.2, "PBEsol": 4.9, "LDA": 4.9, "methods_agree_on_the_sign": "yes"}, "the wurtzite phase's C33, in GPa": {"r²SCAN+rVV10": -55, "r²SCAN": -54, "PBEsol": -54, "LDA": -57, "methods_agree_on_the_sign": "yes"}}, "r²SCAN+rVV10_structure_of_the_wurtzite_phase": {"cell_A": [[9.603, 0.0, 0.0], [0.0, 11.089, 0.0], [0.0, 0.0, 9.951]], "fractional_positions": {"Al": "0.9989 0.0016 0.0000; 0.1652 0.2501 0.9998; 0.0008 0.1665 0.2500; 0.1612 0.4155 0.2464; 0.9957 0.9997 0.5002; 0.1619 0.2511 0.5000; 0.9999 0.1667 0.7495; 0.1614 0.4171 0.7549; 0.9984 0.5006 0.0001; 0.1646 0.7497 0.0007; 0.0024 0.6670 0.2501; 0.1620 0.9161 0.2455; 0.9952 0.4988 0.5004; 0.1616 0.7521 0.5001; 0.0008 0.6660 0.7498; 0.1631 0.9164 0.7553; 0.3326 0.0003 0.0005; 0.5007 0.2472 0.0048; 0.3308 0.1696 0.2465; 0.5035 0.4111 0.2466; 0.5047 0.2463 0.4956; 0.3314 0.1641 0.7543; 0.3311 0.5013 0.0057; 0.4979 0.7516 0.9961; 0.3298 0.6731 0.2474; 0.5009 0.9191 0.2460; 0.5031 0.7525 0.5053; 0.3289 0.6717 0.7543; 0.5014 0.9172 0.7550; 0.6683 0.0003 0.9998; 0.8339 0.2492 0.9997; 0.6691 0.1644 0.2496; 0.8362 0.4121 0.2502; 0.6721 0.9982 0.4998; 0.8337 0.2487 0.4994; 0.6685 0.1619 0.7496; 0.8376 0.4155 0.7508; 0.6695 0.4975 0.0011; 0.8373 0.7522 0.9964; 0.8370 0.9197 0.2495; 0.6750 0.4988 0.5020; 0.8356 0.7509 0.5046; 0.6704 0.6692 0.7505; 0.8351 0.9175 0.7506", "In": "0.3323 0.0000 0.4966; 0.5002 0.4140 0.7503; 0.3311 0.5017 0.4907; 0.6671 0.6682 0.2477", "N": "0.9998 0.0034 0.1908; 0.1645 0.2503 0.1901; 0.9990 0.1646 0.4433; 0.1466 0.4096 0.4353; 0.0003 0.0010 0.6932; 0.1670 0.2506 0.6941; 0.9999 0.1669 0.9413; 0.1652 0.4168 0.9471; 0.9974 0.5013 0.1912; 0.1642 0.7500 0.1908; 0.9984 0.6645 0.4437; 0.1475 0.9108 0.4354; 0.9997 0.4996 0.6931; 0.1643 0.7529 0.6932; 0.0008 0.6657 0.9408; 0.1645 0.9164 0.9470; 0.3311 0.0017 0.1953; 0.5011 0.2449 0.1945; 0.3313 0.1844 0.4358; 0.5193 0.4097 0.4398; 0.3311 0.9974 0.7118; 0.4996 0.2306 0.6861; 0.3330 0.1679 0.9460; 0.4987 0.4156 0.9642; 0.3325 0.5012 0.2005; 0.4849 0.7591 0.1838; 0.3337 0.6878 0.4375; 0.5182 0.9106 0.4364; 0.3156 0.5094 0.7043; 0.4990 0.7509 0.6982; 0.3313 0.6675 0.9453; 0.5013 0.9186 0.9452; 0.6691 0.9996 0.1909; 0.8352 0.2474 0.1923; 0.6702 0.1628 0.4415; 0.8345 0.4140 0.4421; 0.6683 0.9969 0.6929; 0.8329 0.2491 0.6924; 0.6669 0.1667 0.9424; 0.8346 0.4149 0.9420; 0.6706 0.4843 0.1890; 0.8508 0.7594 0.1862; 0.6684 0.6661 0.4620; 0.8342 0.9151 0.4425; 0.6837 0.5066 0.6917; 0.8367 0.7524 0.6963; 0.6677 0.6665 0.9455; 0.8340 0.9184 0.9414"}}, "run_times": ["one phase's search with PET-MAD, and its r²SCAN+rVV10 relaxations in our DFT code (96 atoms): 124 s on 4 vCPUs (AMD EPYC).", "one phase's search with PET-MAD, and its r²SCAN+rVV10 relaxations in our DFT code (96 atoms): 125 s on 8 vCPUs (AMD EPYC).", "one phase's r²SCAN+rVV10 relaxations in our DFT code as a clamped film, with starts and steps from PET-MAD (96 atoms): 132 s on 8 vCPUs (AMD EPYC).", "r²SCAN+rVV10 relaxations and responses to fields and strains, for 1 phase, in our DFT code (96 atoms): 55 s on one H200.", "the phases relaxed again in r²SCAN, in our DFT code, with steps from PET-MAD (96 atoms): 84 s on 8 vCPUs (AMD EPYC).", "r²SCAN relaxations and responses to fields and strains, for 1 phase, in our DFT code (96 atoms): 34 s on one H200.", "the phases relaxed again in PBEsol, in our DFT code, with steps from PET-MAD (96 atoms): 36 s on 8 vCPUs (AMD EPYC).", "PBEsol relaxations and responses to fields and strains, for 1 phase, in our DFT code (96 atoms): 28 s on one H200.", "the phases relaxed again in LDA, in our DFT code, with steps from PET-MAD (96 atoms): 69 s on 8 vCPUs (AMD EPYC).", "LDA relaxations and responses to fields and strains, for 1 phase, in our DFT code (96 atoms): 23 s on one H200.", "HSE06 single points in our DFT code, with a search for lower electronic states (96 atoms): 11 s on one H200."]}